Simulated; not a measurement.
{"formula": "Hg2CdSeS2", "space_group": "Cmc2_1", "property": "effective masses", "method": {"name": "r²SCAN+rVV10 without spin–orbit coupling or phonons, as the bare bands' conductivity masses, averaged over each edge's carriers at 300 K", "program": "The DFT code and BoltzTraP2 26.3.1"}, "notes": ["A carrier's mass is the harmonic mean over directions.", "The distance to the next band is the least at one k-point, among the states within 0.1 eV of the edge.", "A density-of-states mass gives the effective density of states at 300 K, and can lie under the conductivity mass where a band isn't parabolic.", "Spin–orbit coupling on its heavy atoms can change the masses markedly.", "The remaining notes are on the crystal's structure and ground state.", "The ground state's two gaps alone don't show whether spin–orbit coupling has inverted the bands."], "caution": "Some of these results are doubtful; see the notes after them.", "structure": {"cell": {"a": 12.642, "b": 7.3, "c": 6.891}, "sites": [["Hg", "8b", 0.1714, 0.1621, 0], ["Cd", "4a", 0, 0.3235, 0.4831], ["Se", "4a", 0, 0.3321, 0.8667], ["S", "8b", 0.1674, 0.1657, 0.371]], "relaxed_in": "r²SCAN+rVV10", "starting_structure": "a calculated one from the Alexandria database"}, "values": {"electron_mass_mₑ": 0.048, "electron_masses_by_direction_mₑ": {"along b": 0.046, "along c": 0.048, "along a": 0.05}, "electron_density_of_states_mass_mₑ": 0.04, "effective_density_of_conduction_states_at_300_K_per_cm3": 2e+17, "conduction_bottom_at": "Γ", "distance_to_the_next_conduction_band_eV": 1.62, "hole_mass_mₑ": 1.0, "hole_masses_by_direction_mₑ": {"along b": 0.81, "along a": 1.0, "along c": 1.3}, "hole_density_of_states_mass_mₑ": 1.2, "effective_density_of_valence_states_at_300_K_per_cm3": 3.4e+19, "valence_top_at": "Γ", "distance_to_the_next_valence_band_eV": 0.01}, "ground_state": {"method": "r²SCAN+rVV10", "program": "dft", "energy_above_hull_meV_per_atom": 43, "magnetic_order": "none"}, "notes_on_the_results": {"notes": ["The gap of these bands, 0.25 eV, is well under HSE06's with spin–orbit coupling, 0.79, so a light band's mass is probably too light.", "The remaining notes are on the crystal's structure and ground state.", "In r²SCAN+rVV10, a gap as narrow as this crystal's is often half the real one, or less."], "on_the_method": {"known_error": "These bands' gap is far from HSE06's, which our tests don't cover, and a light band's mass can then be off by a factor of two or more."}}, "run_times": {"this_property": ["r²SCAN+rVV10 single point with band energies, 6 runs (12 atoms, 72 k-points): from 13 s (bands at 42 k-points) to 34 s (bands at 320 k-points) on 16 vCPUs (AMD EPYC), summing to 2.1 min.", "BoltzTraP2, band interpolation and Boltzmann transport (12 atoms, 5 bands, 275 irreducible k-points): 11 s on 4 vCPUs (AMD EPYC).", "Together these used 34 vCPU-minutes."]}}